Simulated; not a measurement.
{"formula": "ThTe2I2", "space_group": "C2/m", "property": "surface energy and band edges", "of": {"face": "(1 1 0)", "termination": "I, with Te at 1.40 Å beneath it as cut"}, "method": {"name": "r²SCAN+rVV10 on a slab, with HSE06 for the band edges that are marked so", "program": "dft", "known_error": "In our tests on ten faces, ionisation energies were on average 0.4 eV off in HSE06 and 0.8 in r²SCAN, and up to 1.1 and 1.7 too low (MgO), and seven faces' affinities 0.3 and 0.4 eV off on average, and up to 0.9 and 1.2; the surface energy is untested."}, "notes": ["Layers, chains or molecules can stay where the learned potential left them, with forces under the limit, so the outer atoms' moves are unsure.", "The cut isn't flat, but goes round some atoms.", "The cut breaks 3.2 Th–I (3.22 Å) bonds per nm², for the two new faces together.", "The slab is bare and stoichiometric. A learned potential (PET-OMat) chose its cut and starting positions, from which r²SCAN+rVV10 relaxed it, with its middle held. A reconstruction may have been missed.", "The values leave out spin–orbit coupling."], "caution": "The crystal's structure or ground state is in some doubt; see the notes after the results.", "structure": {"cell": {"a": 7.664, "b": 14.415, "c": 7.757, "beta": 110.69}, "sites": [["Th", "4g", 0, 0.1422, 0], ["Te", "4i", 0.1324, 0, 0.3424], ["Te", "4i", 0.3439, 0, 0.1215], ["I", "8j", 0.2294, 0.2081, 0.745]], "relaxed_in": "r²SCAN+rVV10", "starting_structure": "a measured one from the Crystallography Open Database", "slab": {"atoms": 40, "thickness_A": 25.7, "surface_cell": {"a": 7.76, "b": 8.16, "gamma": 80.5}}}, "values": {"surface_energy_J_per_m2": 0.3, "ionisation_energy_eV": 6.05, "electron_affinity_eV": 5.06, "ionisation_energy_hse06_eV": 6.3, "electron_affinity_hse06_eV": 4.86, "gap_at_face_eV": 0.99, "tensile_surface_stress_averaged_over_directions_N_per_m": 0.1, "outer_atoms_move_out_from_slab_middle_A": {"I": 0.09}}, "ground_state": {"method": "r²SCAN+rVV10", "program": "dft", "energy_above_hull_meV_per_atom": 0, "magnetic_order": "none"}, "notes_on_the_results": {"notes": ["The remaining notes are on the crystal's structure and ground state.", "At its size, the gap in r²SCAN+rVV10 is typically 20 to 40% too narrow, by our tests, and can be under half the real one."]}, "run_times": {"this_property": ["The learned potential PET-OMat, first guess at the structure, which DFT may not use (10 atoms): 15 s on 4 vCPUs (AMD EPYC).", "The learned potential PET-OMat, screening and relaxations of candidate slabs, 3 runs (at most 128 atoms): from 81 s (1 face) to 3.8 min (14 faces) on 16 vCPUs (AMD EPYC), summing to 6.9 min.", "r²SCAN+rVV10 relaxation in a fixed cell, 6 runs (cell with vacuum): from 1.8 min (30 atoms, 9 k-points, 2 steps) to 13 min (60 atoms, 4 k-points, 6 steps) on 16 vCPUs, summing to 33 min.", "r²SCAN+rVV10 single point, 5 runs: from 17 s (10 atoms, 36 k-points) to 1.9 min (20 atoms, 9 k-points, cell with vacuum) on 4 vCPUs (AMD EPYC), summing to 4.2 min.", "r²SCAN+rVV10 single point, 7 runs (cell with vacuum): from 28 s (30 atoms, 4 k-points) to 3.6 min (60 atoms, 6 k-points) on 16 vCPUs, summing to 13 min.", "r²SCAN+rVV10 single point with band energies, 3 runs (cell with vacuum): from 91 s (30 atoms, 9 k-points, bands at 13 k-points) to 7.2 min (60 atoms, 6 k-points, bands at 17 k-points) on 16 vCPUs (AMD EPYC), summing to 12 min.", "r²SCAN+rVV10 single point with band energies, 2 runs (10 atoms, bands at 1 k-point): 15 s (3×3×3 k-mesh) and 17 s (36 k-points) on 4 vCPUs (AMD EPYC).", "HSE06 single point with band energies (10 atoms, 36 k-points, bands at 2 k-points): 97 s on 16 vCPUs (AMD EPYC).", "HSE06 single point, 2 runs (4 k-points, cell with vacuum): 4.0 min (20 atoms) and 32 min (30 atoms) on 16 vCPUs.", "HSE06 single point (40 atoms, 2 k-points, cell with vacuum): 34 min on 32 vCPUs (AMD EPYC).", "Together these used 45 vCPU-hours.", "These runs were for 3 cuts of its faces together."]}}